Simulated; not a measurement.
{"formula": "In5Bi3", "space_group": "I4/mcm", "property": "Raman spectrum", "method": {"name": "harmonic modes at Γ, from force constants by displacements in r²SCAN+rVV10", "program": "The DFT code, with our own scripts for the modes and their symmetries", "known_error": "In our tests on 8 metals, half of 23 measured Raman lines were met within 2.1%, but three were 13 to 15% off."}, "notes": ["Only a few kinds of bond are examined in naming a mode's motion, so it may also stretch others.", "The lines' areas aren't calculated.", "The k-points can move a metal's low modes far: in our tests a denser mesh raised one by half in one metal, and made a large imaginary one real in another.", "The vibrations are calculated without spin–orbit coupling, which can shift them with such heavy atoms."], "caution": "Some of these results are doubtful; see the notes after them.", "values": {"lines_allowed_by_symmetry": 13, "strongest_line_cm-1": null, "strongest_line_percent_of_area": null, "strongest_line_efficiency_1e-9_per_cm_per_sr": null, "total_efficiency_1e-9_per_cm_per_sr": null, "lines": [{"frequency_cm-1": 21, "symmetry": "Eg", "kinetic_energy_and_motion": "Bi 52%, In 48%"}, {"frequency_cm-1": 30, "symmetry": "Eg", "kinetic_energy_and_motion": "Bi 64%, In 36%"}, {"frequency_cm-1": 35, "symmetry": "B2g", "kinetic_energy_and_motion": "In 69%, Bi 31%"}, {"frequency_cm-1": 48, "symmetry": "A1g", "kinetic_energy_and_motion": "Bi 78%, In 22%"}, {"frequency_cm-1": 52, "symmetry": "B1g", "kinetic_energy_and_motion": "Bi 96%"}, {"frequency_cm-1": 58, "symmetry": "Eg", "kinetic_energy_and_motion": "In 60%, Bi 40%"}, {"frequency_cm-1": 65, "symmetry": "B1g", "kinetic_energy_and_motion": "In 96%; stretches In–Bi"}, {"frequency_cm-1": 72, "symmetry": "B2g", "kinetic_energy_and_motion": "In 51%, Bi 49%"}, {"frequency_cm-1": 75, "symmetry": "Eg", "kinetic_energy_and_motion": "In 66%, Bi 34%"}, {"frequency_cm-1": 84, "symmetry": "Eg", "kinetic_energy_and_motion": "In 90%; stretches In–Bi"}, {"frequency_cm-1": 92, "symmetry": "A1g", "kinetic_energy_and_motion": "In 88%"}, {"frequency_cm-1": 98, "symmetry": "B2g", "kinetic_energy_and_motion": "In 81%, Bi 19%; stretches In–Bi"}, {"frequency_cm-1": 102, "symmetry": "A1g", "kinetic_energy_and_motion": "In 90%"}], "optical_modes_by_where_symmetry_allows_them": {"Raman": "3A1g + 2B1g + 3B2g + 5Eg", "infrared": "4A2u + 7Eu", "neither Raman nor infrared": "2A1u + 3A2g + 3B1u + B2u"}}, "structure": {"cell": {"a": 8.425, "c": 12.701}, "sites": [["In", "4c", 0, 0, 0], ["In", "16l", 0.1449, 0.6449, 0.1662], ["Bi", "4a", 0, 0, 0.25], ["Bi", "8h", 0.3455, 0.8455, 0]], "relaxed_in": "r²SCAN+rVV10", "starting_structure": "a calculated one from the Materials Project"}, "ground_state": {"method": "r²SCAN+rVV10", "program": "dft", "energy_above_hull_meV_per_atom": 54, "magnetic_order": "none"}, "notes_on_the_results": {"notes": ["In r²SCAN+rVV10 the crystal has no gap, so any laser would be in resonance.", "The lowest frequency is too near zero to tell whether the crystal would distort, since for such a vibration a real one under 20 cm⁻¹ can't be told from an imaginary one.", "In its harmonic spectrum, by frozen waves, a mode at Γ or on the zone's boundary is too soft, beside the calculation's noise, to be sure of its frequency or that it's real."]}, "run_times": {"this_property": ["r²SCAN+rVV10 finite-difference Γ-point phonons with their ground state (16 atoms, 200 k-points): 7.5 min on 16 vCPUs (AMD EPYC)."]}}